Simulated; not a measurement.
{"formula": "LiCaUF8", "space_group": "I-4", "property": "infrared spectrum", "method": {"name": "r²SCAN+U (U = 1 eV on uranium), from the harmonic vibrations at Γ and the Born charges, with those charges from Berry phases, and with the electronic permittivity in HSE06", "program": "dft", "known_error": "In our tests of r²SCAN on 200 measured infrared and Raman lines of 41 crystals, half of the frequencies were within 1.6% and nine in ten within 7%, soft ones worst, but no intensity was compared with a measurement; none of those tests was on a magnet."}, "notes": ["In our tests HSE06's electronic permittivity was 5% below the measured one in MnO, and 7 to 25% below PBEsol+U's in four oxides.", "By symmetry, the optical modes are 6A, seen in Raman spectra alone; and 8B + 8E, seen in both Raman and infrared spectra.", "Only a few kinds of bond are examined in naming a mode's motion, so it may also stretch others.", "The lines are at their harmonic, transverse frequencies. Stability away from Γ wasn't calculated. Intensities are areas, averaged over directions and for a mole of the formula as it's written. A relative one has the largest as 100, and is null where symmetry forbids the line. Brackets give the direction of the field that is absorbed. Only the main shares of the kinetic energy are given.", "The values leave out spin–orbit coupling.", "The remaining notes are on the crystal's structure and ground state.", "The ground state's moments on uranium are the spins alone, without the orbital moments that spin–orbit coupling brings. The real moments on uranium, and their order, may be quite different, or they may vanish.", "In our tests on UO₂, CeO₂ and CeF₃, the gap in r²SCAN+U was about 1 to 3 eV too narrow (against the measured gaps in Chen and Kaltsoyannis, J. Phys. Chem. C 126, 11426, 2022; Lukens et al., Chemical Science, 2023; and Itoh et al., Journal of Luminescence, 2009).", "With spin–orbit coupling a gap in r²SCAN+U is usually too narrow, so it needn't be nearer the real one than the gap without.", "r²SCAN+U can choose the wrong magnetic order, or give one to a crystal that really has none."], "caution": "Some of these results are doubtful; see the notes after them.", "values": {"infrared_active_lines": 16, "strongest_line_cm-1": 300, "its_intensity_km_per_mol": 605, "total_intensity_km_per_mol": 3667, "highest_polar_longitudinal_frequency_cm-1": 560, "lines": [{"frequency_cm-1": 98, "symmetry": "E (⊥ c)", "relative_intensity": 31, "raman_active": true, "kinetic_energy": "F 93%"}, {"frequency_cm-1": 119, "symmetry": "A", "relative_intensity": null, "raman_active": true, "kinetic_energy": "F 100%"}, {"frequency_cm-1": 151, "symmetry": "E (⊥ c)", "relative_intensity": 24, "raman_active": true, "kinetic_energy": "F 64%, U 20%, Ca 16%"}, {"frequency_cm-1": 169, "symmetry": "B (∥ c)", "relative_intensity": 3, "raman_active": true, "kinetic_energy": "F 80%"}, {"frequency_cm-1": 174, "symmetry": "E (⊥ c)", "relative_intensity": 3, "raman_active": true, "kinetic_energy": "F 57%, Ca 32%"}, {"frequency_cm-1": 188, "symmetry": "A", "relative_intensity": null, "raman_active": true, "kinetic_energy": "F 100%"}, {"frequency_cm-1": 198, "symmetry": "B (∥ c)", "relative_intensity": 37, "raman_active": true, "kinetic_energy": "F 69%, U 21%"}, {"frequency_cm-1": 202, "symmetry": "B (∥ c)", "relative_intensity": 10, "raman_active": true, "kinetic_energy": "F 59%, Li 32%"}, {"frequency_cm-1": 240, "symmetry": "B (∥ c)", "relative_intensity": 22, "raman_active": true, "kinetic_energy": "Ca 55%, F 41%"}, {"frequency_cm-1": 266, "symmetry": "E (⊥ c)", "relative_intensity": 60, "raman_active": true, "kinetic_energy": "F 69%, Ca 25%"}, {"frequency_cm-1": 270, "symmetry": "A", "relative_intensity": null, "raman_active": true, "kinetic_energy": "F 100%"}, {"frequency_cm-1": 300, "symmetry": "E (⊥ c)", "relative_intensity": 100, "raman_active": true, "kinetic_energy": "F 85%"}, {"frequency_cm-1": 316, "symmetry": "B (∥ c)", "relative_intensity": 20, "raman_active": true, "kinetic_energy": "F 82%"}, {"frequency_cm-1": 342, "symmetry": "A", "relative_intensity": null, "raman_active": true, "kinetic_energy": "F 100%"}, {"frequency_cm-1": 364, "symmetry": "B (∥ c)", "relative_intensity": 30, "raman_active": true, "kinetic_energy": "F 69%, Li 29%", "motion": "stretches Li–F"}, {"frequency_cm-1": 375, "symmetry": "E (⊥ c)", "relative_intensity": 20, "raman_active": true, "kinetic_energy": "F 84%"}, {"frequency_cm-1": 380, "symmetry": "B (∥ c)", "relative_intensity": 0, "raman_active": true, "kinetic_energy": "F 86%"}, {"frequency_cm-1": 389, "symmetry": "A", "relative_intensity": null, "raman_active": true, "kinetic_energy": "F 100%"}, {"frequency_cm-1": 393, "symmetry": "E (⊥ c)", "relative_intensity": 99, "raman_active": true, "kinetic_energy": "F 87%"}, {"frequency_cm-1": 422, "symmetry": "B (∥ c)", "relative_intensity": 80, "raman_active": true, "kinetic_energy": "F 80%"}, {"frequency_cm-1": 446, "symmetry": "E (⊥ c)", "relative_intensity": 69, "raman_active": true, "kinetic_energy": "Li 72%, F 26%", "motion": "stretches Li–F"}, {"frequency_cm-1": 546, "symmetry": "A", "relative_intensity": null, "raman_active": true, "kinetic_energy": "F 100%"}]}, "structure": {"cell": {"a": 5.246, "c": 10.842}, "sites": [["Li", "2a", 0, 0, 0], ["Ca", "2c", 0, 0.5, 0.25], ["U", "2b", 0, 0, 0.5], ["F", "8g", 0.1654, 0.2027, 0.6556], ["F", "8g", 0.1743, 0.722, 0.0738]], "relaxed_in": "r²SCAN+U (U = 1 eV on uranium)", "starting_structure": "a calculated one from the Materials Project"}, "ground_state": {"method": "r²SCAN+U", "program": "dft", "energy_above_hull_meV_per_atom": 56, "magnetic_order": "ferromagnetic", "kind_of_order_is_decided_in_this_method": false}, "notes_on_the_results": {"notes": ["The second strongest line, at 393 cm⁻¹, is 99% as strong as the strongest, so a small error could make them change places.", "The Born charges, as means over directions and each element's atoms, are 1.16 for Li, 2.50 for Ca, 5.72 for U and −1.17 for F. A line's dipole needn't follow from the mean Born charges, since their principal values run from 0.74 to 1.37 for Li and from −2.10 to −0.59 for F.", "The remaining notes are on the crystal's structure and ground state.", "The magnetic order is undecided, since the lowest states are too close to rank with confidence."]}, "run_times": {"this_property": ["r²SCAN+U finite-difference Γ-point phonons with their ground state (11 atoms, 5×5×5 k-mesh, spin-polarised): 9.3 min on 16 vCPUs (AMD EPYC).", "r²SCAN+U single point with Berry-phase polarisation (11 atoms, 6×6×6 k-mesh, spin-polarised): 64 s on 4 vCPUs (AMD EPYC).", "r²SCAN+U single point with Berry-phase polarisation, 18 runs (11 atoms, 6×6×6 k-mesh, spin-polarised): 25 to 91 s each on 16 vCPUs (AMD EPYC), summing to 15 min.", "HSE06 single point (11 atoms, 32 k-points, spin-polarised): 52 s on 16 vCPUs (AMD EPYC).", "HSE06 DFPT permittivity and Born charges with their ground state (11 atoms, 32 k-points, spin-polarised): 7.4 min on 16 vCPUs (AMD EPYC).", "Together these used 8.8 vCPU-hours."]}}